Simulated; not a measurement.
{"material": "amorphous SiO₂/largely crystalline HfO₂ with an oxide layer of 75% Li and 25% Eu", "family": "dipole layers between amorphous silica and largely crystalline hafnia", "design": {"dopant": "Li", "codopant": "Eu", "share": 25}, "added_cations_1e14_per_cm2": {"Eu": 1.81, "Li": 5.44}, "method": "Learned potentials made this structure. NEP89 quenched the two films, and PET-MAD relaxed them, and then, with every mass set to 25 u, melted the middle of the stack at 5000 K, held it at 3200 K for 4.5 ps, cooled it to 1400 K in 9 ps and then to 100 K, and relaxed it. r²SCAN in VASP at 420 eV (PAW, Γ point, dipole correction) then relaxed it for up to 12 steps, towards 0.12 eV/Å. Atoms tagged 0 stayed where the potentials put them, and those tagged 2 moved as one body. A threshold shift is the vacuum step of a blank, which is the same stack with a layer of HfO₂, less this stack's. The learned potential is poor for open 4f shells, so it melted Y in place of Eu, and only the DFT relaxation tells the two apart. There Eu is trivalent, with its 4f electrons held in the core, so their levels are left out of the gap. Our DFT code has no PAW file of Eu, Gd or Yb with 4f in the core, so VASP calculated these cells. The undoped ones are our DFT code's.", "check_against_measurements": "This method missed its check: for six elements, differences between mean shifts were 0.32 V off, where 0.25 was allowed and predicting no change gives 0.44. That supports a large change's direction, and not its size. The other quantities are unchecked. No measured shift was compared for Eu. No measured shift was compared for Li.", "limits": "There is no silicon channel, gate metal or fixed charge, and the layer was put at the interface by hand. The potentials have no explicit long-range electrostatics. PET-MAD's energies favour large dipoles more than r²SCAN's do, so it probably exaggerates differences between layers. The slab's free faces can set its gap. The melt's height is fixed by an assumed volume for each oxide, which the added thickness mostly repeats.", "note": "This is one small glass. Its step scatters from glass to glass by 0.6 to 1.2 V, depending on the layer, so only the mean of many is a prediction. A state's shares are of its weight inside VASP's PAW spheres, and another division would give other shares.", "zero_of_the_shifts": "The blank only adds HfO₂ to HfO₂, which should shift nothing, yet its vacuum step lies 0.26 ± 0.05 V from that of the stack with no layer, for an unknown cause. So the zero of these shifts is unsure by about that much, and those from the blank were mostly more negative than the measured ones.", "threshold_shift_of_all_cells_V": {"mean": -0.708, "standard_error": 0.075, "cells": 128, "mean_from_the_stack_with_no_layer": -0.443}, "r2SCAN": {"vacuum_step_hafnia_less_silica_eV": -0.241, "slab_gap_eV": 4.154, "highest_filled_state_shares": {"Si": 0.0, "O": 0.9, "Hf": 0.04, "Eu": 0.05, "Li": 0.01}, "lowest_empty_state_shares": {"Si": 0.09, "O": 0.28, "Hf": 0.59, "Eu": 0.03, "Li": 0.01}, "threshold_shift_V": -1.364, "largest_force_left_eV_per_angstrom": 0.079, "dopants": {"Eu": {"effective_coordination_number": 4.73, "oxygen_bond_angstrom": 2.284, "share_of_its_oxygens_on_Si": 0.56, "share_of_its_oxygens_on_Hf": 0.67}, "Li": {"effective_coordination_number": 2.95, "oxygen_bond_angstrom": 1.959, "share_of_its_oxygens_on_Si": 0.47, "share_of_its_oxygens_on_Hf": 0.76}}, "Si_O_Si_bridges": 41, "oxygens_on_one_Si": 14, "O_O_bonds": 0}, "structure_from_the_learned_potentials": {"cell_angstrom": [10.5, 10.5, 28.0], "elements": "Si Si O O Si O O Si O Si Si Si O O O O Si Si O O O O Si O O O O O Si O Si O O O O O Si O Si O Si O O O O O O O O O Si O Si Si Si Si O Si O O O O O Si Si O O O O O O Si O Hf O Hf O O O O O O O O O Hf O Hf Hf O O O O O O Hf Hf O Hf Hf O O O O O O Hf Hf O Hf Hf Hf O O Hf O Hf O O Hf O Hf O O Hf Hf O Hf O O O O O O Hf O O O O Hf O Hf O O Eu O Li Li O O Eu O Li Li Li O O Li", "tags": "01100001000110100010110101011010010101101011100000010111000111101101010122212111112121121221121211112112222111212221222222221211222111221122111111111111111111", "positions_angstrom": [[4.136, 7.156, 6.402], [8.37, 0.494, 11.841], [7.454, 4.2, 11.076], [8.192, 3.64, 8.72], [0.783, 10.255, 6.054], [3.46, 0.611, 9.086], [5.888, 6.121, 8.62], [3.965, 6.287, 11.471], [10.328, 5.417, 7.998], [1.398, 2.364, 6.547], [1.23, 7.497, 5.973], [8.327, 4.822, 16.724], [8.677, 9.596, 11.048], [1.045, 3.868, 6.123], [2.526, 2.76, 10.043], [9.166, 0.664, 8.919], [3.33, 0.616, 7.478], [4.938, 7.411, 9.017], [5.329, 5.556, 12.053], [4.761, 0.127, 6.939], [6.018, 3.25, 13.251], [8.208, 3.656, 15.665], [5.347, 4.935, 7.598], [2.953, 0.843, 11.834], [4.253, 4.158, 8.507], [5.354, 6.684, 14.454], [7.31, 9.97, 7.155], [2.697, 6.969, 12.231], [9.132, 8.051, 11.036], [4.71, 5.647, 6.282], [8.305, 3.021, 10.249], [0.608, 2.029, 7.928], [0.932, 1.259, 5.418], [1.02, 0.64, 10.107], [3.703, 7.352, 7.96], [1.083, 6.361, 10.131], [5.804, 9.42, 7.223], [4.948, 3.207, 10.931], [1.538, 4.759, 14.113], [8.168, 1.87, 6.773], [10.453, 1.563, 9.331], [9.794, 10.191, 6.65], [9.733, 1.006, 12.451], [7.669, 1.655, 10.849], [3.256, 5.162, 10.588], [0.265, 6.257, 5.529], [1.03, 7.616, 7.602], [5.348, 8.243, 6.155], [2.071, 10.156, 7.072], [5.714, 8.797, 8.727], [7.937, 3.423, 7.146], [9.926, 2.802, 10.258], [8.584, 0.428, 7.397], [2.549, 1.142, 10.327], [3.744, 3.779, 9.974], [1.126, 6.615, 11.767], [6.418, 3.913, 6.97], [10.377, 4.962, 6.436], [2.784, 7.264, 5.545], [0.74, 5.387, 12.786], [0.084, 7.89, 11.915], [7.981, 7.113, 11.59], [3.001, 4.139, 13.566], [0.256, 6.779, 8.767], [6.014, 4.045, 11.894], [4.573, 7.474, 10.562], [2.973, 2.084, 6.849], [9.485, 7.581, 9.445], [0.846, 8.879, 5.202], [0.813, 3.72, 15.104], [8.918, 4.305, 6.192], [6.57, 10.264, 14.351], [3.608, 0.293, 22.734], [10.228, 7.29, 21.27], [6.094, 2.041, 20.97], [0.524, 6.893, 17.613], [6.092, 5.54, 20.977], [4.784, 7.371, 19.183], [4.941, 0.025, 14.164], [10.298, 3.503, 19.128], [4.549, 1.045, 16.678], [10.143, 0.463, 15.134], [0.843, 9.039, 20.978], [7.868, 0.396, 18.755], [0.841, 5.542, 20.983], [3.418, 10.246, 15.613], [1.692, 9.356, 15.23], [2.315, 2.042, 22.362], [8.572, 2.361, 18.64], [8.857, 3.79, 22.738], [8.818, 2.046, 20.774], [7.928, 4.268, 18.213], [4.818, 3.619, 15.67], [3.57, 2.048, 20.778], [4.636, 4.104, 19.064], [10.228, 3.791, 21.267], [4.571, 2.843, 17.456], [9.948, 1.917, 17.188], [4.073, 5.37, 15.03], [0.473, 10.453, 16.812], [6.093, 9.04, 20.975], [2.547, 1.246, 14.586], [1.774, 5.233, 17.891], [3.569, 9.039, 20.781], [3.606, 3.79, 22.736], [8.815, 5.54, 20.782], [2.314, 5.54, 22.367], [3.629, 9.074, 18.644], [4.499, 6.096, 16.872], [8.873, 9.106, 18.688], [2.314, 9.039, 22.365], [6.264, 0.194, 17.513], [8.857, 0.293, 22.728], [8.855, 7.291, 22.74], [7.563, 9.039, 22.363], [9.894, 7.278, 19.157], [10.231, 0.291, 21.261], [6.416, 3.789, 22.788], [3.566, 5.54, 20.78], [7.565, 2.042, 22.358], [3.605, 7.29, 22.735], [4.981, 0.291, 21.264], [6.418, 0.293, 22.788], [1.166, 3.789, 22.794], [3.56, 5.819, 18.653], [7.563, 5.539, 22.365], [2.486, 2.692, 17.666], [0.756, 3.571, 17.19], [1.168, 0.292, 22.788], [1.165, 7.293, 22.798], [6.415, 7.291, 22.79], [10.341, 10.491, 18.984], [7.196, 8.758, 17.568], [4.69, 8.966, 16.817], [4.977, 3.79, 21.263], [8.817, 9.037, 20.78], [6.48, 2.211, 17.899], [7.081, 0.663, 15.603], [0.843, 2.042, 20.975], [4.978, 7.288, 21.264], [4.925, 0.064, 19.142], [6.118, 7.53, 16.184], [9.919, 5.33, 16.87], [10.098, 8.66, 17.025], [0.902, 0.158, 13.518], [2.395, 10.278, 17.547], [7.549, 5.994, 10.209], [8.956, 1.887, 15.404], [7.211, 0.203, 12.936], [7.473, 6.169, 16.493], [4.047, 2.07, 13.333], [6.855, 8.699, 14.66], [7.496, 5.516, 19.433], [6.632, 3.081, 15.026], [6.807, 7.328, 13.134], [2.138, 5.969, 15.063], [2.24, 7.579, 18.472], [2.165, 1.99, 19.397]]}, "structure_after_r2SCAN": {"cell_angstrom": [10.5, 10.5, 28.0], "elements": "Si Si O O Si O O Si O Si Si Si O O O O Si Si O O O O Si O O O O O Si O Si O O O O O Si O Si O Si O O O O O O O O O Si O Si Si Si Si O Si O O O O O Si Si O O O O O O Si O Hf O Hf O O O O O O O O O Hf O Hf Hf O O O O O O Hf Hf O Hf Hf O O O O O O Hf Hf O Hf Hf Hf O O Hf O Hf O O Hf O Hf O O Hf Hf O Hf O O O O O O Hf O O O O Hf O Hf O O Eu O Li Li O O Eu O Li Li Li O O Li", "tags": "01100001000110100010110101011010010101101011100000010111000111101101010122212111112121121221121211112112222111212221222222221211222111221122111111111111111111", "positions_angstrom": [[4.136, 7.156, 6.402], [8.329, 0.513, 11.782], [7.486, 4.227, 11.06], [8.192, 3.64, 8.72], [0.783, 10.255, 6.054], [3.46, 0.611, 9.086], [5.888, 6.121, 8.62], [3.987, 6.292, 11.49], [10.328, 5.417, 7.998], [1.398, 2.364, 6.547], [1.23, 7.497, 5.973], [8.413, 4.906, 16.537], [8.706, 9.623, 10.994], [1.045, 3.868, 6.123], [2.536, 2.771, 10.033], [9.166, 0.664, 8.919], [3.33, 0.616, 7.478], [4.938, 7.411, 9.017], [5.359, 5.545, 12.036], [4.761, 0.127, 6.939], [6.118, 3.224, 13.228], [8.322, 3.796, 15.417], [5.347, 4.935, 7.598], [2.954, 0.846, 11.824], [4.253, 4.158, 8.507], [5.31, 6.766, 14.356], [7.31, 9.97, 7.155], [2.708, 7.006, 12.212], [9.152, 8.083, 11.012], [4.71, 5.647, 6.282], [8.315, 3.039, 10.243], [0.608, 2.029, 7.928], [0.932, 1.259, 5.418], [1.023, 0.647, 10.107], [3.703, 7.352, 7.96], [1.101, 6.391, 10.116], [5.804, 9.42, 7.223], [4.977, 3.221, 10.916], [1.511, 4.78, 14.054], [8.168, 1.87, 6.773], [10.45, 1.568, 9.335], [9.794, 10.191, 6.65], [9.667, 1.072, 12.405], [7.642, 1.669, 10.773], [3.27, 5.173, 10.6], [0.265, 6.257, 5.529], [1.03, 7.616, 7.602], [5.348, 8.243, 6.155], [2.071, 10.156, 7.072], [5.714, 8.797, 8.727], [7.937, 3.423, 7.146], [9.937, 2.823, 10.245], [8.584, 0.428, 7.397], [2.557, 1.155, 10.325], [3.758, 3.79, 9.985], [1.141, 6.66, 11.745], [6.418, 3.913, 6.97], [10.377, 4.962, 6.436], [2.784, 7.264, 5.545], [0.718, 5.442, 12.742], [0.122, 7.964, 11.878], [8.018, 7.136, 11.579], [2.984, 4.208, 13.49], [0.256, 6.779, 8.767], [6.058, 4.037, 11.891], [4.586, 7.47, 10.561], [2.973, 2.084, 6.849], [9.492, 7.59, 9.429], [0.846, 8.879, 5.202], [0.759, 3.7, 14.975], [8.918, 4.305, 6.192], [6.527, 10.225, 14.22], [3.653, 0.388, 22.555], [10.273, 7.386, 21.091], [6.139, 2.137, 20.791], [0.601, 7.034, 17.404], [6.137, 5.636, 20.798], [4.823, 7.456, 19.024], [4.887, -0.097, 14.047], [10.362, 3.577, 18.968], [4.55, 1.102, 16.498], [10.216, 0.55, 14.977], [0.888, 9.134, 20.799], [7.9, 0.463, 18.562], [0.885, 5.637, 20.804], [3.415, 10.216, 15.52], [1.721, 9.279, 15.12], [2.36, 2.137, 22.183], [8.655, 2.382, 18.447], [8.901, 3.885, 22.56], [8.862, 2.142, 20.595], [8.045, 4.282, 18.012], [4.793, 3.668, 15.535], [3.615, 2.143, 20.599], [4.688, 4.186, 18.888], [10.272, 3.886, 21.088], [4.613, 2.877, 17.318], [10.051, 2.038, 17.008], [4.066, 5.436, 14.952], [0.51, 10.595, 16.672], [6.138, 9.135, 20.796], [2.495, 1.207, 14.551], [1.792, 5.352, 17.822], [3.613, 9.134, 20.602], [3.651, 3.886, 22.557], [8.859, 5.635, 20.603], [2.359, 5.635, 22.188], [3.672, 9.15, 18.517], [4.524, 6.165, 16.75], [8.912, 9.191, 18.524], [2.359, 9.135, 22.186], [6.288, 0.257, 17.35], [8.902, 0.389, 22.55], [8.9, 7.386, 22.561], [7.608, 9.134, 22.184], [9.994, 7.397, 18.975], [10.276, 0.386, 21.082], [6.46, 3.885, 22.609], [3.61, 5.635, 20.601], [7.61, 2.137, 22.18], [3.65, 7.385, 22.556], [5.026, 0.387, 21.085], [6.462, 0.388, 22.609], [1.21, 3.884, 22.615], [3.598, 5.897, 18.525], [7.608, 5.635, 22.186], [2.527, 2.799, 17.53], [0.815, 3.705, 17.135], [1.213, 0.387, 22.609], [1.21, 7.388, 22.619], [6.46, 7.387, 22.612], [10.347, 10.648, 18.834], [7.222, 8.811, 17.443], [4.732, 9.028, 16.706], [5.022, 3.886, 21.084], [8.862, 9.132, 20.601], [6.535, 2.278, 17.675], [6.984, 0.683, 15.436], [0.888, 2.138, 20.796], [5.023, 7.384, 21.085], [4.953, 0.174, 18.969], [6.136, 7.574, 16.104], [9.99, 5.466, 16.693], [10.127, 8.808, 16.889], [0.921, 0.014, 13.331], [2.418, 10.336, 17.423], [7.547, 6.016, 10.213], [9.638, 2.434, 14.941], [7.115, 0.166, 12.783], [7.484, 6.217, 16.386], [4.075, 2.1, 13.385], [6.908, 8.69, 14.571], [7.548, 5.558, 19.229], [6.807, 2.846, 15.04], [6.832, 7.305, 13.121], [2.097, 5.967, 15.045], [2.313, 7.673, 18.269], [2.182, 2.022, 19.236]]}, "run_times": ["melt and quench of 2 cells with the learned potential PET-MAD, 64 runs (158 atoms): 2,385 to 8,023 s each on 4 vCPUs (AMD EPYC, Intel Xeon).", "r²SCAN relaxation in VASP, 128 runs (158 atoms): 841 to 3,343 s each on 16 vCPUs (AMD EPYC, Intel Xeon).", "HSE06 single point in VASP, 4 runs (158 atoms): 1,158 to 1,667 s each on 16 vCPUs (AMD EPYC, Intel Xeon)."]}